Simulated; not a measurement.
{"material": "amorphous Mg₀.₅Si₀.₅O₁.₀₉N₀.₂₇ on GaN", "family": "amorphous insulators on GaN and silicon carbide", "design": {"channel": "GaN", "host": "Mg", "guest": "Si", "share": 0.5, "nitrogen": 0.2}, "what": "one periodic stack of amorphous Mg₀.₅Si₀.₅O₁.₀₉N₀.₂₇ and GaN(0001), with two interfaces", "formula": "Ga120Mg28H18N136O69Si28", "method": "Quenched from the melt with the learned potential PET-MAD, and partly relaxed in r²SCAN with the channel's inner planes held. The barriers use this stack's line-up, HSE06 edges for the channel, and dielectric-dependent PBE0 edges for the vibrating glass. The channel is two mirrored halves, whose backs are capped with hydrogen and face each other across a gap.", "check_against_measurements": {"summary": "Barriers for holes were compared with 18 photoemission values from three groups, mostly of simple oxides on GaN. A change of insulator within one group's values was 0.63 eV off, against 1.03 eV for predicting no change, but among the metal oxides alone it was hardly better than predicting no change. Barriers for electrons failed the same check (1.6 eV off, no better than no change), and oxynitrides, the interface's own dipole and the other properties are unchecked.", "properties": {"barrier for holes": {"bar": "missed, with an error in a change of 0.63 eV, where 0.5 was allowed and predicting no change gives 1.03", "least_change_taken_as_resolved": "0.65 eV"}}, "failed": {"barrier for electrons": "an error in a change of 1.63 eV, against a bar of 0.50 and 1.60 for predicting no change"}}, "known_limit": "Against 12 measured cases on GaN and SiC, ten of this method's conduction edges were within about 0.8 eV, as often high as low. MgO's was about 3 eV too low, and that of an oxide of Al and Ti 1.5 eV too high. So a change in the barrier for electrons between insulators was no better than predicting none.", "caveats": ["By our own rule, a cell is partly crystallised if its cations' strongest Bragg peak is over half a perfect crystal's. Glassy ones have 0.15 to 0.4 of it, and some lie between.", "The hybrid's gaps of these glasses can miss those of real films by about 2 eV either way. Silica's is 9.9 eV against a measured 8.9 (Afanas'ev and Stesmans, 2000), and MgO's barriers on GaN are 2.3 eV for holes and 0.1 for electrons, against a measured 1.2 and 2.8 (Supardan and colleagues, 2019)."], "why_null": "On GaN, this method put the conduction edge about 3 eV too low for MgO, and 1.5 eV too high for an oxide of Al and Ti, so it gives no barrier for electrons for insulators like those.", "against_photoemission": "This very pair wasn't compared. In the check's MgO on GaN, the insulator's conduction edge over the channel's valence edge is 2.91 eV below one group's measured value, and the barrier for holes is 1.12 eV above one group's measured value. In the check's SiO₂ on GaN, the barrier for holes is within 0.1 eV of the median of 2 series of measurements (whose values span 1.2 eV). Nitrogen moves the valence edge, and this design may miss by another amount.", "quench_ps": 13.8, "partly_crystallised": false, "strongest_bragg_peak_of_the_cations": 0.251, "barriers_ev": {"electrons": null, "holes": 0.631}, "r2scan_gap_at_one_k_point_ev": 1.21, "largest_force_left_ev_angstrom": 0.075, "structure_from_learned_potential": {"lattice_angstrom": [[9.567, 5.524, 0.0], [-9.567, 5.524, 0.0], [0.0, 0.0, 46.58]], "sites_fractional": [["Ga", 0.998, 0.4961, 0.6032], ["Ga", 0.1619, 0.8286, 0.6015], ["Ga", 0.9943, 0.9921, 0.5997], ["Ga", 0.1656, 0.3282, 0.6039], ["Ga", 0.3351, 0.6588, 0.6024], ["Ga", 0.33, 0.1638, 0.6006], ["Ga", 0.4946, 0.4943, 0.6037], ["Ga", 0.6634, 0.8334, 0.6001], ["Ga", 0.4882, 0.9858, 0.6039], ["Ga", 0.6625, 0.3254, 0.6021], ["Ga", 0.8234, 0.6539, 0.6016], ["Ga", 0.831, 0.1666, 0.6024], ["N", 0.1666, 0.6625, 0.5903], ["N", 0.3296, 0.9958, 0.5887], ["N", 0.1622, 0.1592, 0.5876], ["N", 0.3304, 0.4929, 0.5882], ["N", 0.4959, 0.8292, 0.5875], ["N", 0.4987, 0.3287, 0.5879], ["N", 0.6611, 0.6633, 0.5889], ["N", 0.8301, 0.0006, 0.588], ["N", 0.658, 0.1553, 0.59], ["N", 0.8301, 0.4929, 0.5882], ["N", 0.9921, 0.8212, 0.5885], ["N", 0.9995, 0.3307, 0.589], ["Ga", 0.1668, 0.6655, 0.5472], ["Ga", 0.3336, 1.0, 0.5465], ["Ga", 0.1666, 0.1667, 0.5462], ["Ga", 0.3332, 0.4988, 0.5468], ["Ga", 0.4992, 0.8331, 0.5461], ["Ga", 0.5002, 0.3333, 0.5464], ["Ga", 0.6654, 0.6656, 0.5466], ["Ga", 0.8329, 0.0008, 0.5461], ["Ga", 0.6653, 0.1648, 0.5471], ["Ga", 0.8332, 0.4991, 0.5464], ["Ga", 0.999, 0.8315, 0.5463], ["Ga", 0.0007, 0.3332, 0.547], ["N", 0.0, 0.5, 0.5329], ["N", 0.1667, 0.8333, 0.5329], ["N", 0.0, 0.0, 0.5329], ["N", 0.1667, 0.3333, 0.5329], ["N", 0.3333, 0.6667, 0.5329], ["N", 0.3333, 0.1667, 0.5329], ["N", 0.5, 0.5, 0.5329], ["N", 0.6667, 0.8333, 0.5329], ["N", 0.5, 0.0, 0.5329], ["N", 0.6667, 0.3333, 0.5329], ["N", 0.8333, 0.6667, 0.5329], ["N", 0.8333, 0.1667, 0.5329], ["Ga", 0.0, 0.5, 0.4908], ["Ga", 0.1667, 0.8333, 0.4908], ["Ga", 0.0, 0.0, 0.4908], ["Ga", 0.1667, 0.3333, 0.4908], ["Ga", 0.3333, 0.6667, 0.4908], ["Ga", 0.3333, 0.1667, 0.4908], ["Ga", 0.5, 0.5, 0.4908], ["Ga", 0.6667, 0.8333, 0.4908], ["Ga", 0.5, 0.0, 0.4908], ["Ga", 0.6667, 0.3333, 0.4908], ["Ga", 0.8333, 0.6667, 0.4908], ["Ga", 0.8333, 0.1667, 0.4908], ["N", 0.1667, 0.6667, 0.4771], ["N", 0.3333, 1.0, 0.4771], ["N", 0.1667, 0.1667, 0.4771], ["N", 0.3333, 0.5, 0.4771], ["N", 0.5, 0.8333, 0.4771], ["N", 0.5, 0.3333, 0.4771], ["N", 0.6667, 0.6667, 0.4771], ["N", 0.8333, 1.0, 0.4771], ["N", 0.6667, 0.1667, 0.4771], ["N", 0.8333, 0.5, 0.4771], ["N", 0.0, 0.8333, 0.4771], ["N", 1.0, 0.3333, 0.4771], ["Ga", 0.1667, 0.6667, 0.4351], ["Ga", 0.3333, 1.0, 0.4351], ["Ga", 0.1667, 0.1667, 0.4351], ["Ga", 0.3333, 0.5, 0.4351], ["Ga", 0.5, 0.8333, 0.4351], ["Ga", 0.5, 0.3333, 0.4351], ["Ga", 0.6667, 0.6667, 0.4351], ["Ga", 0.8333, 1.0, 0.4351], ["Ga", 0.6667, 0.1667, 0.4351], ["Ga", 0.8333, 0.5, 0.4351], ["Ga", 0.0, 0.8333, 0.4351], ["Ga", 1.0, 0.3333, 0.4351], ["N", 0.0, 0.5, 0.4213], ["N", 0.1667, 0.8333, 0.4213], ["N", 0.0, 0.0, 0.4213], ["N", 0.1667, 0.3333, 0.4213], ["N", 0.3333, 0.6667, 0.4213], ["N", 0.3333, 0.1667, 0.4213], ["N", 0.5, 0.5, 0.4213], ["N", 0.6667, 0.8333, 0.4213], ["N", 0.5, 0.0, 0.4213], ["N", 0.6667, 0.3333, 0.4213], ["N", 0.8333, 0.6667, 0.4213], ["N", 0.8333, 0.1667, 0.4213], ["Ga", 0.0, 0.5, 0.3793], ["Ga", 0.1667, 0.8333, 0.3793], ["Ga", 0.0, 0.0, 0.3793], ["Ga", 0.1667, 0.3333, 0.3793], ["Ga", 0.3333, 0.6667, 0.3793], ["Ga", 0.3333, 0.1667, 0.3793], ["Ga", 0.5, 0.5, 0.3793], ["Ga", 0.6667, 0.8333, 0.3793], ["Ga", 0.5, 0.0, 0.3793], ["Ga", 0.6667, 0.3333, 0.3793], ["Ga", 0.8333, 0.6667, 0.3793], ["Ga", 0.8333, 0.1667, 0.3793], ["N", 0.1667, 0.6667, 0.3656], ["N", 0.3333, 1.0, 0.3656], ["N", 0.1667, 0.1667, 0.3656], ["N", 0.3333, 0.5, 0.3656], ["N", 0.5, 0.8333, 0.3656], ["N", 0.5, 0.3333, 0.3656], ["N", 0.6667, 0.6667, 0.3656], ["N", 0.8333, 1.0, 0.3656], ["N", 0.6667, 0.1667, 0.3656], ["N", 0.8333, 0.5, 0.3656], ["N", 0.0, 0.8333, 0.3656], ["N", 1.0, 0.3333, 0.3656], ["H", 0.3333, 1.0, 0.3437], ["H", 0.1667, 0.1667, 0.3437], ["H", 0.3333, 0.5, 0.3437], ["H", 0.5, 0.8333, 0.3437], ["H", 0.6667, 0.6667, 0.3437], ["H", 0.6667, 0.1667, 0.3437], ["H", 0.8333, 0.5, 0.3437], ["H", 0.0, 0.8333, 0.3437], ["H", 1.0, 0.3333, 0.3437], ["Ga", 0.0042, 0.5044, 0.0012], ["Ga", 0.1661, 0.8368, 0.0016], ["Ga", 0.0003, 0.0025, 0.0008], ["Ga", 0.1702, 0.3344, 0.0029], ["Ga", 0.3305, 0.6685, 0.998], ["Ga", 0.3308, 0.1678, 0.0027], ["Ga", 0.5034, 0.5021, 0.0005], ["Ga", 0.6632, 0.845, 0.9948], ["Ga", 0.4935, 0.9995, 1.0], ["Ga", 0.6687, 0.3312, 0.0028], ["Ga", 0.834, 0.6691, 0.0018], ["Ga", 0.8374, 0.1692, 0.0002], ["N", 0.1672, 0.6708, 0.0142], ["N", 0.3306, 0.0016, 0.0154], ["N", 0.1656, 0.1653, 0.0162], ["N", 0.3379, 0.5059, 0.0133], ["N", 0.4966, 0.834, 0.0124], ["N", 0.5003, 0.3322, 0.0144], ["N", 0.668, 0.6776, 0.0121], ["N", 0.8312, 0.0005, 0.0127], ["N", 0.6666, 0.163, 0.0133], ["N", 0.8355, 0.5014, 0.015], ["N", 0.9986, 0.8349, 0.014], ["N", 0.0011, 0.3355, 0.0139], ["Ga", 0.1675, 0.6674, 0.056], ["Ga", 0.3333, 0.0002, 0.0566], ["Ga", 0.1664, 0.1659, 0.0571], ["Ga", 0.3346, 0.5018, 0.0556], ["Ga", 0.5, 0.8329, 0.0547], ["Ga", 0.4998, 0.3332, 0.0564], ["Ga", 0.6669, 0.6695, 0.0549], ["Ga", 0.8322, 0.999, 0.0551], ["Ga", 0.6665, 0.1654, 0.0558], ["Ga", 0.8343, 0.5005, 0.0565], ["Ga", 0.0001, 0.8338, 0.0561], ["Ga", 0.9998, 0.3333, 0.0561], ["N", 0.0, 0.5, 0.0695], ["N", 0.1667, 0.8333, 0.0695], ["N", 0.0, 0.0, 0.0695], ["N", 0.1667, 0.3333, 0.0695], ["N", 0.3333, 0.6667, 0.0695], ["N", 0.3333, 0.1667, 0.0695], ["N", 0.5, 0.5, 0.0695], ["N", 0.6667, 0.8333, 0.0695], ["N", 0.5, 0.0, 0.0695], ["N", 0.6667, 0.3333, 0.0695], ["N", 0.8333, 0.6667, 0.0695], ["N", 0.8333, 0.1667, 0.0695], ["Ga", 0.0, 0.5, 0.1115], ["Ga", 0.1667, 0.8333, 0.1115], ["Ga", 0.0, 0.0, 0.1115], ["Ga", 0.1667, 0.3333, 0.1115], ["Ga", 0.3333, 0.6667, 0.1115], ["Ga", 0.3333, 0.1667, 0.1115], ["Ga", 0.5, 0.5, 0.1115], ["Ga", 0.6667, 0.8333, 0.1115], ["Ga", 0.5, 0.0, 0.1115], ["Ga", 0.6667, 0.3333, 0.1115], ["Ga", 0.8333, 0.6667, 0.1115], ["Ga", 0.8333, 0.1667, 0.1115], ["N", 0.1667, 0.6667, 0.1253], ["N", 0.3333, 1.0, 0.1253], ["N", 0.1667, 0.1667, 0.1253], ["N", 0.3333, 0.5, 0.1253], ["N", 0.5, 0.8333, 0.1253], ["N", 0.5, 0.3333, 0.1253], ["N", 0.6667, 0.6667, 0.1253], ["N", 0.8333, 1.0, 0.1253], ["N", 0.6667, 0.1667, 0.1253], ["N", 0.8333, 0.5, 0.1253], ["N", 0.0, 0.8333, 0.1253], ["N", 1.0, 0.3333, 0.1253], ["Ga", 0.1667, 0.6667, 0.1673], ["Ga", 0.3333, 1.0, 0.1673], ["Ga", 0.1667, 0.1667, 0.1673], ["Ga", 0.3333, 0.5, 0.1673], ["Ga", 0.5, 0.8333, 0.1673], ["Ga", 0.5, 0.3333, 0.1673], ["Ga", 0.6667, 0.6667, 0.1673], ["Ga", 0.8333, 1.0, 0.1673], ["Ga", 0.6667, 0.1667, 0.1673], ["Ga", 0.8333, 0.5, 0.1673], ["Ga", 0.0, 0.8333, 0.1673], ["Ga", 1.0, 0.3333, 0.1673], ["N", 0.0, 0.5, 0.181], ["N", 0.1667, 0.8333, 0.181], ["N", 0.0, 0.0, 0.181], ["N", 0.1667, 0.3333, 0.181], ["N", 0.3333, 0.6667, 0.181], ["N", 0.3333, 0.1667, 0.181], ["N", 0.5, 0.5, 0.181], ["N", 0.6667, 0.8333, 0.181], ["N", 0.5, 0.0, 0.181], ["N", 0.6667, 0.3333, 0.181], ["N", 0.8333, 0.6667, 0.181], ["N", 0.8333, 0.1667, 0.181], ["Ga", 0.0, 0.5, 0.223], ["Ga", 0.1667, 0.8333, 0.223], ["Ga", 0.0, 0.0, 0.223], ["Ga", 0.1667, 0.3333, 0.223], ["Ga", 0.3333, 0.6667, 0.223], ["Ga", 0.3333, 0.1667, 0.223], ["Ga", 0.5, 0.5, 0.223], ["Ga", 0.6667, 0.8333, 0.223], ["Ga", 0.5, 0.0, 0.223], ["Ga", 0.6667, 0.3333, 0.223], ["Ga", 0.8333, 0.6667, 0.223], ["Ga", 0.8333, 0.1667, 0.223], ["N", 0.1667, 0.6667, 0.2368], ["N", 0.3333, 1.0, 0.2368], ["N", 0.1667, 0.1667, 0.2368], ["N", 0.3333, 0.5, 0.2368], ["N", 0.5, 0.8333, 0.2368], ["N", 0.5, 0.3333, 0.2368], ["N", 0.6667, 0.6667, 0.2368], ["N", 0.8333, 1.0, 0.2368], ["N", 0.6667, 0.1667, 0.2368], ["N", 0.8333, 0.5, 0.2368], ["N", 0.0, 0.8333, 0.2368], ["N", 1.0, 0.3333, 0.2368], ["H", 0.3333, 1.0, 0.2587], ["H", 0.1667, 0.1667, 0.2587], ["H", 0.3333, 0.5, 0.2587], ["H", 0.5, 0.8333, 0.2587], ["H", 0.6667, 0.6667, 0.2587], ["H", 0.6667, 0.1667, 0.2587], ["H", 0.8333, 0.5, 0.2587], ["H", 0.0, 0.8333, 0.2587], ["H", 1.0, 0.3333, 0.2587], ["N", 0.0531, 0.2891, 0.8744], ["O", 0.025, 0.5064, 0.961], ["Si", 0.9182, 0.0213, 0.8082], ["N", 0.5028, 0.2595, 0.8753], ["Mg", 0.1514, 0.0052, 0.6608], ["O", 0.0517, 0.0539, 0.6867], ["O", 0.8944, 0.3887, 0.9015], ["Mg", 0.8602, 0.2321, 0.725], ["O", 0.0367, 0.7651, 0.8384], ["O", 0.5961, 0.8177, 0.7517], ["O", 0.1786, 0.4644, 0.9213], ["O", 0.6534, 0.1186, 0.9183], ["Mg", 0.9737, 0.6322, 0.8712], ["O", 0.1718, 0.1098, 0.8591], ["O", 0.7112, 0.3927, 0.7397], ["Mg", 0.3192, 0.2468, 0.7854], ["Mg", 0.789, 0.3965, 0.8249], ["O", 0.9704, 0.4816, 0.6428], ["Si", 0.1787, 0.3465, 0.9007], ["O", 0.322, 0.2941, 0.6889], ["Si", 0.3514, 0.5511, 0.8059], ["Mg", 0.393, 0.0884, 0.7257], ["Mg", 0.8642, 0.3563, 0.9418], ["O", 0.3713, 0.2498, 0.7391], ["O", 0.5035, 0.4005, 0.7796], ["Si", 0.192, 0.4916, 0.7492], ["Si", 0.3125, 0.0011, 0.9484], ["O", 0.1926, 0.3103, 0.9656], ["Si", 0.3277, 0.9725, 0.7853], ["Mg", 0.9873, 0.0783, 0.879], ["Si", 0.1654, 0.5851, 0.9387], ["Mg", 0.8298, 0.5498, 0.766], ["Si", 0.9489, 0.3584, 0.8705], ["O", 0.1685, 0.8541, 0.6414], ["O", 0.6351, 0.1906, 0.8116], ["O", 0.2287, 0.7126, 0.6789], ["O", 0.2233, 0.9667, 0.7593], ["O", 0.1183, 0.1861, 0.7332], ["O", 0.5124, 0.798, 0.6889], ["Si", 0.2872, 0.8613, 0.664], ["Mg", 0.9941, 0.1487, 0.6577], ["Si", 0.6491, 0.8301, 0.9222], ["N", 0.7659, 0.1778, 0.7636], ["Mg", 0.3308, 0.6406, 0.7027], ["Si", 0.6234, 0.8133, 0.7849], ["Mg", 0.8854, 0.7495, 0.8123], ["O", 0.8378, 0.6381, 0.9618], ["N", 0.9633, 0.9035, 0.7379], ["N", 0.5982, 0.9379, 0.8029], ["Si", 0.3277, 0.3182, 0.6543], ["Mg", 0.3056, 0.1592, 0.8917], ["O", 0.5511, 0.4883, 0.9634], ["Mg", 0.6909, 0.2842, 0.8902], ["Mg", 0.1504, 0.9695, 0.8324], ["O", 0.3053, 0.9869, 0.6861], ["Mg", 0.213, 0.301, 0.8467], ["N", 0.4915, 0.45, 0.6438], ["N", 0.309, 0.4641, 0.7301], ["O", 0.7911, 0.869, 0.7941], ["O", 0.692, 0.7129, 0.9242], ["O", 0.4971, 0.9794, 0.8576], ["O", 0.349, 0.6313, 0.8361], ["O", 0.2948, 0.1386, 0.9603], ["Si", 0.8493, 0.7406, 0.7209], ["Mg", 0.011, 0.7396, 0.9349], ["Si", 0.735, 0.6294, 0.9018], ["N", 0.159, 0.1921, 0.9145], ["N", 0.0535, 0.998, 0.7972], ["O", 0.3004, 0.6678, 0.9593], ["O", 0.2516, 0.5688, 0.7812], ["N", 0.5319, 0.6401, 0.7989], ["Si", 0.5091, 0.8147, 0.6544], ["O", 0.7506, 0.4687, 0.8627], ["Mg", 0.7027, 0.0545, 0.8411], ["O", 0.6971, 0.4824, 0.9182], ["O", 0.7051, 0.3598, 0.963], ["Si", 0.5894, 0.5157, 0.8035], ["Si", 0.9921, 0.0456, 0.7183], ["O", 0.8544, 0.0626, 0.7132], ["Mg", 0.808, 0.8094, 0.657], ["O", 0.4509, 0.0154, 0.9625], ["N", 0.6768, 0.3305, 0.6439], ["O", 0.8462, 0.2017, 0.6439], ["Si", 0.7377, 0.0606, 0.9374], ["Si", 0.5847, 0.4234, 0.8627], ["Mg", 0.6744, 0.8738, 0.7152], ["O", 0.2768, 0.8299, 0.8028], ["O", 0.9475, 0.1807, 0.8009], ["N", 0.7529, 0.552, 0.8056], ["O", 0.3375, 0.0877, 0.8092], ["O", 0.664, 0.8551, 0.6409], ["O", 0.0206, 0.0267, 0.9616], ["Mg", 0.0842, 0.6454, 0.8106], ["Si", 0.6985, 0.3497, 0.7067], ["O", 0.7954, 0.2442, 0.8568], ["Si", 0.9167, 0.2862, 0.7805], ["O", 0.125, 0.6719, 0.9166], ["O", 0.3228, 0.419, 0.8815], ["O", 0.3223, 0.0046, 0.9139], ["O", 0.9713, 0.9708, 0.6385], ["Mg", 0.4858, 0.1405, 0.8402], ["N", 0.6492, 0.9003, 0.9552], ["O", 0.5662, 0.1912, 0.7023], ["O", 0.0337, 0.3496, 0.7539], ["O", 0.7343, 0.6396, 0.7441], ["O", 0.7891, 0.987, 0.9108], ["O", 0.1687, 0.8651, 0.9612], ["O", 0.9991, 0.7404, 0.7776], ["O", 0.9327, 0.4297, 0.7946], ["O", 0.4735, 0.0415, 0.7664], ["O", 0.2744, 0.3803, 0.8089], ["O", 0.8445, 0.1844, 0.9589], ["Mg", 0.4431, 0.6161, 0.8739], ["O", 0.901, 0.7204, 0.8979], ["O", 0.3932, 0.6687, 0.6399], ["O", 0.6501, 0.4553, 0.6902], ["Si", 0.2756, 0.3015, 0.7219], ["O", 0.6115, 0.5797, 0.8773], ["O", 0.871, 0.0053, 0.8421], ["O", 0.9403, 0.6782, 0.7082], ["O", 0.7724, 0.7863, 0.6968], ["Mg", 0.4741, 0.9593, 0.8995], ["Si", 0.8376, 0.3411, 0.656], ["Si", 0.1563, 0.1676, 0.9498], ["N", 0.8488, 0.3598, 0.6928], ["O", 0.7729, 0.6224, 0.6421], ["Mg", 0.4902, 0.1386, 0.6635], ["Mg", 0.5629, 0.4546, 0.7408], ["Si", 0.6901, 0.4935, 0.9528], ["Si", 0.6475, 0.4691, 0.6551], ["Si", 0.6261, 0.0888, 0.7846], ["O", 0.3314, 0.1691, 0.6423], ["O", 0.1638, 0.591, 0.7283], ["O", 0.0098, 0.4999, 0.8505], ["N", 0.4545, 0.9379, 0.6462], ["Mg", 0.0378, 0.5879, 0.6965], ["N", 0.1802, 0.3095, 0.6432], ["Mg", 0.4218, 0.8329, 0.8282], ["O", 0.5067, 0.4294, 0.8337], ["O", 0.5185, 0.7882, 0.9005], ["Si", 0.0519, 0.9018, 0.7674]]}, "structure_after_r2scan": {"lattice_angstrom": [[9.567, 5.524, 0.0], [-9.567, 5.524, 0.0], [0.0, 0.0, 46.58]], "sites_fractional": [["Ga", 0.0012, 0.498, 0.6026], ["Ga", 0.1653, 0.8307, 0.6019], ["Ga", 0.9977, 0.9948, 0.6002], ["Ga", 0.1685, 0.3304, 0.6039], ["Ga", 0.3391, 0.6615, 0.6026], ["Ga", 0.3331, 0.1663, 0.6011], ["Ga", 0.498, 0.4968, 0.6037], ["Ga", 0.666, 0.8353, 0.6], ["Ga", 0.4915, 0.9882, 0.604], ["Ga", 0.6657, 0.328, 0.6022], ["Ga", 0.8267, 0.656, 0.6016], ["Ga", 0.8338, 0.1684, 0.6026], ["N", 0.1703, 0.6649, 0.5902], ["N", 0.3324, 0.9982, 0.5888], ["N", 0.1653, 0.1609, 0.5876], ["N", 0.3338, 0.4953, 0.5882], ["N", 0.4989, 0.8318, 0.5872], ["N", 0.5015, 0.3308, 0.588], ["N", 0.6642, 0.6654, 0.5888], ["N", 0.8333, 0.0027, 0.588], ["N", 0.6614, 0.158, 0.5899], ["N", 0.8329, 0.4951, 0.5879], ["N", 0.9954, 0.8235, 0.5886], ["N", 0.0019, 0.332, 0.5888], ["Ga", 0.1674, 0.6661, 0.5473], ["Ga", 0.3339, 0.0004, 0.5468], ["Ga", 0.1669, 0.1668, 0.5464], ["Ga", 0.3335, 0.4991, 0.5469], ["Ga", 0.4995, 0.8335, 0.5461], ["Ga", 0.5004, 0.3333, 0.5466], ["Ga", 0.6656, 0.6658, 0.5467], ["Ga", 0.8334, 0.0012, 0.5463], ["Ga", 0.6656, 0.165, 0.5473], ["Ga", 0.8333, 0.4993, 0.5465], ["Ga", 0.9993, 0.8317, 0.5465], ["Ga", 0.001, 0.3332, 0.547], ["N", 0.0, 0.5, 0.5329], ["N", 0.1667, 0.8333, 0.5329], ["N", 0.0, 0.0, 0.5329], ["N", 0.1667, 0.3333, 0.5329], ["N", 0.3333, 0.6667, 0.5329], ["N", 0.3333, 0.1667, 0.5329], ["N", 0.5, 0.5, 0.5329], ["N", 0.6667, 0.8333, 0.5329], ["N", 0.5, 0.0, 0.5329], ["N", 0.6667, 0.3333, 0.5329], ["N", 0.8333, 0.6667, 0.5329], ["N", 0.8333, 0.1667, 0.5329], ["Ga", 0.0, 0.5, 0.4908], ["Ga", 0.1667, 0.8333, 0.4908], ["Ga", 0.0, 0.0, 0.4908], ["Ga", 0.1667, 0.3333, 0.4908], ["Ga", 0.3333, 0.6667, 0.4908], ["Ga", 0.3333, 0.1667, 0.4908], ["Ga", 0.5, 0.5, 0.4908], ["Ga", 0.6667, 0.8333, 0.4908], ["Ga", 0.5, 0.0, 0.4908], ["Ga", 0.6667, 0.3333, 0.4908], ["Ga", 0.8333, 0.6667, 0.4908], ["Ga", 0.8333, 0.1667, 0.4908], ["N", 0.1667, 0.6667, 0.4771], ["N", 0.3333, 1.0, 0.4771], ["N", 0.1667, 0.1667, 0.4771], ["N", 0.3333, 0.5, 0.4771], ["N", 0.5, 0.8333, 0.4771], ["N", 0.5, 0.3333, 0.4771], ["N", 0.6667, 0.6667, 0.4771], ["N", 0.8333, 1.0, 0.4771], ["N", 0.6667, 0.1667, 0.4771], ["N", 0.8333, 0.5, 0.4771], ["N", 0.0, 0.8333, 0.4771], ["N", 1.0, 0.3333, 0.4771], ["Ga", 0.1667, 0.6667, 0.4351], ["Ga", 0.3333, 1.0, 0.4351], ["Ga", 0.1667, 0.1667, 0.4351], ["Ga", 0.3333, 0.5, 0.4351], ["Ga", 0.5, 0.8333, 0.4351], ["Ga", 0.5, 0.3333, 0.4351], ["Ga", 0.6667, 0.6667, 0.4351], ["Ga", 0.8333, 1.0, 0.4351], ["Ga", 0.6667, 0.1667, 0.4351], ["Ga", 0.8333, 0.5, 0.4351], ["Ga", 0.0, 0.8333, 0.4351], ["Ga", 1.0, 0.3333, 0.4351], ["N", 0.0, 0.5, 0.4213], ["N", 0.1667, 0.8333, 0.4213], ["N", 0.0, 0.0, 0.4213], ["N", 0.1667, 0.3333, 0.4213], ["N", 0.3333, 0.6667, 0.4213], ["N", 0.3333, 0.1667, 0.4213], ["N", 0.5, 0.5, 0.4213], ["N", 0.6667, 0.8333, 0.4213], ["N", 0.5, 0.0, 0.4213], ["N", 0.6667, 0.3333, 0.4213], ["N", 0.8333, 0.6667, 0.4213], ["N", 0.8333, 0.1667, 0.4213], ["Ga", 0.0, 0.5, 0.3793], ["Ga", 0.1667, 0.8333, 0.3793], ["Ga", 0.0, 0.0, 0.3793], ["Ga", 0.1667, 0.3333, 0.3793], ["Ga", 0.3333, 0.6667, 0.3793], ["Ga", 0.3333, 0.1667, 0.3793], ["Ga", 0.5, 0.5, 0.3793], ["Ga", 0.6667, 0.8333, 0.3793], ["Ga", 0.5, 0.0, 0.3793], ["Ga", 0.6667, 0.3333, 0.3793], ["Ga", 0.8333, 0.6667, 0.3793], ["Ga", 0.8333, 0.1667, 0.3793], ["N", 0.1667, 0.6667, 0.3656], ["N", 0.3333, 1.0, 0.3656], ["N", 0.1667, 0.1667, 0.3656], ["N", 0.3333, 0.5, 0.3656], ["N", 0.5, 0.8333, 0.3656], ["N", 0.5, 0.3333, 0.3656], ["N", 0.6667, 0.6667, 0.3656], ["N", 0.8333, 1.0, 0.3656], ["N", 0.6667, 0.1667, 0.3656], ["N", 0.8333, 0.5, 0.3656], ["N", 0.0, 0.8333, 0.3656], ["N", 1.0, 0.3333, 0.3656], ["H", 0.3333, 1.0, 0.3437], ["H", 0.1667, 0.1667, 0.3437], ["H", 0.3333, 0.5, 0.3437], ["H", 0.5, 0.8333, 0.3437], ["H", 0.6667, 0.6667, 0.3437], ["H", 0.6667, 0.1667, 0.3437], ["H", 0.8333, 0.5, 0.3437], ["H", 0.0, 0.8333, 0.3437], ["H", 1.0, 0.3333, 0.3437], ["Ga", 0.0052, 0.5059, 0.0007], ["Ga", 0.1672, 0.8388, 0.0011], ["Ga", 0.0015, 0.0047, 0.0002], ["Ga", 0.171, 0.3359, 0.0026], ["Ga", 0.3311, 0.6699, 0.9979], ["Ga", 0.3313, 0.169, 0.0024], ["Ga", 0.504, 0.5037, 1.0], ["Ga", 0.6638, 0.8468, 0.9947], ["Ga", 0.4943, 0.001, 0.9998], ["Ga", 0.6693, 0.3333, 0.0023], ["Ga", 0.8351, 0.6709, 0.0016], ["Ga", 0.8381, 0.1705, 0.0], ["N", 0.1678, 0.6726, 0.014], ["N", 0.3313, 0.0033, 0.0153], ["N", 0.1667, 0.1669, 0.0162], ["N", 0.3388, 0.5072, 0.0133], ["N", 0.4971, 0.8356, 0.0125], ["N", 0.501, 0.3337, 0.0142], ["N", 0.6689, 0.6788, 0.0121], ["N", 0.8325, 0.0023, 0.0127], ["N", 0.6675, 0.1651, 0.0132], ["N", 0.8367, 0.5031, 0.0149], ["N", 0.9999, 0.837, 0.0138], ["N", 0.0021, 0.3371, 0.0139], ["Ga", 0.1674, 0.6676, 0.0557], ["Ga", 0.3332, 0.0002, 0.0564], ["Ga", 0.1664, 0.1661, 0.0569], ["Ga", 0.3348, 0.502, 0.0554], ["Ga", 0.4999, 0.8331, 0.0546], ["Ga", 0.4997, 0.3334, 0.0561], ["Ga", 0.6669, 0.6697, 0.0547], ["Ga", 0.8323, 0.9992, 0.0549], ["Ga", 0.6665, 0.1657, 0.0556], ["Ga", 0.8345, 0.5008, 0.0563], ["Ga", 0.0003, 0.8342, 0.0558], ["Ga", 0.9999, 0.3335, 0.0559], ["N", 0.0, 0.5, 0.0695], ["N", 0.1667, 0.8333, 0.0695], ["N", 0.0, 0.0, 0.0695], ["N", 0.1667, 0.3333, 0.0695], ["N", 0.3333, 0.6667, 0.0695], ["N", 0.3333, 0.1667, 0.0695], ["N", 0.5, 0.5, 0.0695], ["N", 0.6667, 0.8333, 0.0695], ["N", 0.5, 0.0, 0.0695], ["N", 0.6667, 0.3333, 0.0695], ["N", 0.8333, 0.6667, 0.0695], ["N", 0.8333, 0.1667, 0.0695], ["Ga", 0.0, 0.5, 0.1115], ["Ga", 0.1667, 0.8333, 0.1115], ["Ga", 0.0, 0.0, 0.1115], ["Ga", 0.1667, 0.3333, 0.1115], ["Ga", 0.3333, 0.6667, 0.1115], ["Ga", 0.3333, 0.1667, 0.1115], ["Ga", 0.5, 0.5, 0.1115], ["Ga", 0.6667, 0.8333, 0.1115], ["Ga", 0.5, 0.0, 0.1115], ["Ga", 0.6667, 0.3333, 0.1115], ["Ga", 0.8333, 0.6667, 0.1115], ["Ga", 0.8333, 0.1667, 0.1115], ["N", 0.1667, 0.6667, 0.1253], ["N", 0.3333, 1.0, 0.1253], ["N", 0.1667, 0.1667, 0.1253], ["N", 0.3333, 0.5, 0.1253], ["N", 0.5, 0.8333, 0.1253], ["N", 0.5, 0.3333, 0.1253], ["N", 0.6667, 0.6667, 0.1253], ["N", 0.8333, 1.0, 0.1253], ["N", 0.6667, 0.1667, 0.1253], ["N", 0.8333, 0.5, 0.1253], ["N", 0.0, 0.8333, 0.1253], ["N", 1.0, 0.3333, 0.1253], ["Ga", 0.1667, 0.6667, 0.1673], ["Ga", 0.3333, 1.0, 0.1673], ["Ga", 0.1667, 0.1667, 0.1673], ["Ga", 0.3333, 0.5, 0.1673], ["Ga", 0.5, 0.8333, 0.1673], ["Ga", 0.5, 0.3333, 0.1673], ["Ga", 0.6667, 0.6667, 0.1673], ["Ga", 0.8333, 1.0, 0.1673], ["Ga", 0.6667, 0.1667, 0.1673], ["Ga", 0.8333, 0.5, 0.1673], ["Ga", 0.0, 0.8333, 0.1673], ["Ga", 1.0, 0.3333, 0.1673], ["N", 0.0, 0.5, 0.181], ["N", 0.1667, 0.8333, 0.181], ["N", 0.0, 0.0, 0.181], ["N", 0.1667, 0.3333, 0.181], ["N", 0.3333, 0.6667, 0.181], ["N", 0.3333, 0.1667, 0.181], ["N", 0.5, 0.5, 0.181], ["N", 0.6667, 0.8333, 0.181], ["N", 0.5, 0.0, 0.181], ["N", 0.6667, 0.3333, 0.181], ["N", 0.8333, 0.6667, 0.181], ["N", 0.8333, 0.1667, 0.181], ["Ga", 0.0, 0.5, 0.223], ["Ga", 0.1667, 0.8333, 0.223], ["Ga", 0.0, 0.0, 0.223], ["Ga", 0.1667, 0.3333, 0.223], ["Ga", 0.3333, 0.6667, 0.223], ["Ga", 0.3333, 0.1667, 0.223], ["Ga", 0.5, 0.5, 0.223], ["Ga", 0.6667, 0.8333, 0.223], ["Ga", 0.5, 0.0, 0.223], ["Ga", 0.6667, 0.3333, 0.223], ["Ga", 0.8333, 0.6667, 0.223], ["Ga", 0.8333, 0.1667, 0.223], ["N", 0.1667, 0.6667, 0.2368], ["N", 0.3333, 1.0, 0.2368], ["N", 0.1667, 0.1667, 0.2368], ["N", 0.3333, 0.5, 0.2368], ["N", 0.5, 0.8333, 0.2368], ["N", 0.5, 0.3333, 0.2368], ["N", 0.6667, 0.6667, 0.2368], ["N", 0.8333, 1.0, 0.2368], ["N", 0.6667, 0.1667, 0.2368], ["N", 0.8333, 0.5, 0.2368], ["N", 0.0, 0.8333, 0.2368], ["N", 1.0, 0.3333, 0.2368], ["H", 0.3333, 1.0, 0.2587], ["H", 0.1667, 0.1667, 0.2587], ["H", 0.3333, 0.5, 0.2587], ["H", 0.5, 0.8333, 0.2587], ["H", 0.6667, 0.6667, 0.2587], ["H", 0.6667, 0.1667, 0.2587], ["H", 0.8333, 0.5, 0.2587], ["H", 0.0, 0.8333, 0.2587], ["H", 1.0, 0.3333, 0.2587], ["N", 0.0567, 0.2924, 0.8742], ["O", 0.0266, 0.5058, 0.9607], ["Si", 0.9259, 0.0278, 0.8074], ["N", 0.5095, 0.2682, 0.8747], ["Mg", 0.1574, 0.008, 0.6613], ["O", 0.0696, 0.0693, 0.687], ["O", 0.8979, 0.3912, 0.9018], ["Mg", 0.8742, 0.2449, 0.7256], ["O", 0.0543, 0.7741, 0.8377], ["O", 0.5956, 0.8262, 0.751], ["O", 0.1837, 0.4673, 0.9211], ["O", 0.6564, 0.1241, 0.9187], ["Mg", 0.9801, 0.6398, 0.8698], ["O", 0.1778, 0.1172, 0.8582], ["O", 0.7281, 0.4031, 0.7392], ["Mg", 0.3465, 0.2704, 0.7852], ["Mg", 0.803, 0.4092, 0.8251], ["O", 0.9765, 0.4852, 0.6418], ["Si", 0.1838, 0.3503, 0.9001], ["O", 0.3329, 0.3097, 0.6892], ["Si", 0.3639, 0.5641, 0.8061], ["Mg", 0.4038, 0.1012, 0.7258], ["Mg", 0.8633, 0.3568, 0.9414], ["O", 0.3881, 0.2671, 0.7388], ["O", 0.5266, 0.4241, 0.7782], ["Si", 0.2015, 0.5046, 0.75], ["Si", 0.3158, 0.0049, 0.9481], ["O", 0.1967, 0.3134, 0.9655], ["Si", 0.3418, 0.9887, 0.7845], ["Mg", 0.9952, 0.0836, 0.8776], ["Si", 0.1679, 0.5858, 0.9385], ["Mg", 0.8407, 0.5587, 0.7663], ["Si", 0.9527, 0.3618, 0.8708], ["O", 0.177, 0.8588, 0.6415], ["O", 0.6458, 0.2062, 0.8109], ["O", 0.2426, 0.7216, 0.6795], ["O", 0.2362, 0.9811, 0.7586], ["O", 0.1332, 0.1988, 0.7339], ["O", 0.5255, 0.809, 0.6888], ["Si", 0.2966, 0.8686, 0.6643], ["Mg", 0.9992, 0.1539, 0.6589], ["Si", 0.6521, 0.8335, 0.9221], ["N", 0.7802, 0.1868, 0.764], ["Mg", 0.3482, 0.6614, 0.706], ["Si", 0.6299, 0.8266, 0.7843], ["Mg", 0.906, 0.7657, 0.8117], ["O", 0.8415, 0.6425, 0.9617], ["N", 0.9775, 0.915, 0.7371], ["N", 0.6059, 0.9507, 0.8027], ["Si", 0.3333, 0.3245, 0.6545], ["Mg", 0.3127, 0.1681, 0.8907], ["O", 0.5541, 0.4936, 0.963], ["Mg", 0.6958, 0.2898, 0.8896], ["Mg", 0.1645, 0.9789, 0.8319], ["O", 0.3154, 0.9951, 0.686], ["Mg", 0.2136, 0.3073, 0.8454], ["N", 0.4979, 0.4547, 0.6436], ["N", 0.318, 0.4781, 0.7307], ["O", 0.7984, 0.8854, 0.7915], ["O", 0.6994, 0.7195, 0.9238], ["O", 0.5051, 0.9897, 0.8574], ["O", 0.3578, 0.6419, 0.8362], ["O", 0.2977, 0.1414, 0.9604], ["Si", 0.866, 0.7549, 0.7193], ["Mg", 0.0151, 0.7442, 0.934], ["Si", 0.7409, 0.6355, 0.901], ["N", 0.166, 0.197, 0.9141], ["N", 0.0556, 0.9933, 0.7976], ["O", 0.3024, 0.6681, 0.9594], ["O", 0.2607, 0.5817, 0.782], ["N", 0.5435, 0.6557, 0.799], ["Si", 0.5163, 0.8205, 0.6544], ["O", 0.758, 0.4779, 0.8628], ["Mg", 0.7114, 0.0596, 0.8413], ["O", 0.7035, 0.4897, 0.918], ["O", 0.7065, 0.3641, 0.9629], ["Si", 0.607, 0.5352, 0.8033], ["Si", 0.0084, 0.0596, 0.7183], ["O", 0.8709, 0.0773, 0.7124], ["Mg", 0.8123, 0.8127, 0.6568], ["O", 0.4533, 0.0183, 0.9625], ["N", 0.6834, 0.336, 0.6439], ["O", 0.8506, 0.2056, 0.6437], ["Si", 0.7383, 0.0629, 0.9375], ["Si", 0.5917, 0.432, 0.862], ["Mg", 0.688, 0.8879, 0.7156], ["O", 0.2909, 0.8464, 0.802], ["O", 0.9659, 0.1923, 0.8011], ["N", 0.77, 0.5699, 0.8061], ["O", 0.3505, 0.1041, 0.8081], ["O", 0.6698, 0.8594, 0.6404], ["O", 0.0243, 0.0313, 0.9613], ["Mg", 0.1004, 0.66, 0.8081], ["Si", 0.7103, 0.3574, 0.7065], ["O", 0.7996, 0.2483, 0.8569], ["Si", 0.9302, 0.2956, 0.781], ["O", 0.1307, 0.6763, 0.9169], ["O", 0.3267, 0.4235, 0.8806], ["O", 0.327, 0.0111, 0.9137], ["O", 0.9765, 0.9748, 0.639], ["Mg", 0.4975, 0.1522, 0.8396], ["N", 0.6519, 0.9024, 0.9554], ["O", 0.577, 0.1995, 0.7022], ["O", 0.0454, 0.3612, 0.7541], ["O", 0.7547, 0.6505, 0.7425], ["O", 0.7901, 0.9912, 0.911], ["O", 0.172, 0.8687, 0.9609], ["O", 0.0156, 0.7479, 0.776], ["O", 0.9452, 0.4392, 0.7947], ["O", 0.4872, 0.0572, 0.7656], ["O", 0.2884, 0.3931, 0.8083], ["O", 0.8455, 0.1864, 0.9592], ["Mg", 0.4464, 0.6214, 0.8738], ["O", 0.9074, 0.7268, 0.8973], ["O", 0.4011, 0.6751, 0.6396], ["O", 0.6594, 0.4625, 0.6902], ["Si", 0.289, 0.3174, 0.7224], ["O", 0.616, 0.5862, 0.8771], ["O", 0.8759, 0.0088, 0.8414], ["O", 0.9572, 0.7001, 0.7033], ["O", 0.7831, 0.8003, 0.6966], ["Mg", 0.4788, 0.9659, 0.8989], ["Si", 0.845, 0.347, 0.6558], ["Si", 0.1606, 0.1717, 0.9492], ["N", 0.86, 0.3685, 0.6923], ["O", 0.7778, 0.6267, 0.6417], ["Mg", 0.498, 0.145, 0.6638], ["Mg", 0.5813, 0.4689, 0.7392], ["Si", 0.6934, 0.4989, 0.9524], ["Si", 0.6536, 0.4741, 0.6551], ["Si", 0.6384, 0.1027, 0.7846], ["O", 0.337, 0.1745, 0.6426], ["O", 0.1733, 0.6065, 0.7299], ["O", 0.0124, 0.5021, 0.8509], ["N", 0.4618, 0.9436, 0.6459], ["Mg", 0.0513, 0.6001, 0.697], ["N", 0.1844, 0.3119, 0.6429], ["Mg", 0.4303, 0.8438, 0.828], ["O", 0.5201, 0.4416, 0.8325], ["O", 0.5217, 0.7924, 0.9004], ["Si", 0.0639, 0.9096, 0.7668]]}, "definitions": "The barrier for holes is the channel's valence edge less the insulator's, and that for electrons is the insulator's conduction edge less the channel's. By our own rule, the glass's valence edge passes over one filled level for every 20 anions, which in oxides usually puts it 0.2 to 0.7 eV under the highest, and with nitrogen can put it further. Its conduction edge passes over up to as many empty levels that are spread over fewer than ten atoms.", "run_times": ["r²SCAN and HSE06 on the channel's crystal (4 atoms): 11 s on 16 vCPUs (Intel Xeon).", "melt, quench and vibrations of the glass with PET-MAD, 6 runs (123 atoms): 3,328 to 4,312 s each on 4 vCPUs (AMD EPYC).", "r²SCAN relaxation of the glass in the DFT code, 6 runs (123 atoms): 94 to 360 s each on 16 vCPUs (AMD EPYC, Intel Xeon).", "levels of the glass in the DFT code, once with HSE06 and twice with dielectric-dependent PBE0, 6 runs (123 atoms): 238 to 524 s each on 16 vCPUs (AMD EPYC, Intel Xeon).", "melt and quench of the insulator on the channel with PET-MAD, 10 runs (309 atoms): 754 to 1,871 s each on 16 vCPUs (AMD EPYC, Intel Xeon).", "r²SCAN relaxation of the stack in the DFT code, 10 runs (399 atoms): 412 to 1,159 s each on 16 vCPUs (AMD EPYC, Intel Xeon)."]}